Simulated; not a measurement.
{"formula": "SrCdB2O5", "space_group": "C2/c", "property": "band gap", "method": {"name": "HSE06, without phonons or spin–orbit coupling, but for the values that name the coupling", "program": "dft"}, "values": {"band_gap_eV": 5.1, "gap_type": "direct", "valence_top_at": "Γ", "conduction_bottom_at": "Γ", "least_direct_gap_eV": 5.1, "band_gap_with_spin_orbit_eV": 5.1}, "structure": {"cell": {"a": 7.64, "b": 10.175, "c": 11.148, "beta": 99.21}, "sites": [["Sr", "4e", 0, 0.1311, 0.25], ["Sr", "4e", 0, 0.684, 0.25], ["Cd", "8f", 0.1635, 0.4017, 0.4429], ["B", "8f", 0.0928, 0.1361, 0.004], ["B", "8f", 0.228, 0.4035, 0.1688], ["O", "8f", 0.0612, 0.195, 0.4763], ["O", "8f", 0.1122, 0.1155, 0.8809], ["O", "8f", 0.1207, 0.4941, 0.6269], ["O", "8f", 0.2078, 0.3216, 0.2606], ["O", "8f", 0.2185, 0.0961, 0.0963]], "relaxed_in": "r²SCAN", "starting_structure": "a measured one from the Crystallography Open Database"}, "ground_state": {"method": "r²SCAN", "program": "dft", "energy_above_hull_meV_per_atom": 0, "band_gap_eV": 3.99, "magnetic_order": "none"}, "notes_on_the_results": {"notes": ["Spin–orbit coupling doesn't change the gap in r²SCAN on this structure, and so is taken not to change HSE06's."], "on_the_method": {"known_error": "In our tests on crystals other than halides to which it gave 4 to 6 eV, HSE06 missed 14 measured band gaps by 0.4 eV on average, nearly always too narrow, and 28 edges of absorption by as much, either way."}}, "run_times": {"this_property": ["HSE06 single point with band energies (36 atoms, 18 k-points, bands at 5 k-points): 45 s on 16 vCPUs (AMD EPYC).", "r²SCAN+SOC single point with band energies (36 atoms, 24 k-points, with a search for the band edges over many further k-points): 41 s on 16 vCPUs (AMD EPYC).", "Together these used 23 vCPU-minutes.", "Of these, the runs added for a study of the band edges with spin–orbit coupling (methods run: r²SCAN+SOC) used 11 vCPU-minutes.", "A calculation may also rest on runs that weren't added for it."]}}